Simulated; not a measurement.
{"formula": "Sr2Pt3AuGe4", "space_group": "P-4m2", "property": "Mössbauer parameters", "of": {"nucleus": "197Au"}, "method": {"name": "r²SCAN", "program": "dft", "known_error": "Those of linear gold(I) were 11 to 38% too small, and those of square-planar gold(III) up to 1.9 mm/s off, most of all where the measured one is near zero."}, "notes": ["Spin–orbit coupling is left out, which can move the gradients at and beside Pt and Au. In our tests it moved some heavy elements' by next to nothing, and Bi's in Bi₂Se₃ by over half.", "The line was fitted to shifts from −1.47 to +2.45 mm/s, so one outside that range may be further off."], "structure": {"cell": {"a": 4.467, "c": 10.054}, "sites": [["Sr", "2g", 0, 0.5, 0.2539], ["Pt", "1a", 0, 0, 0], ["Pt", "2g", 0, 0.5, 0.6183], ["Au", "1b", 0.5, 0.5, 0], ["Ge", "1c", 0.5, 0.5, 0.5], ["Ge", "1d", 0, 0, 0.5], ["Ge", "2g", 0, 0.5, 0.8682]], "relaxed_in": "r²SCAN", "starting_structure": "a calculated one from the Alexandria database"}, "values": {"sites": {"Au": {"isomer_shift_mm_per_s": null, "quadrupole_splitting_mm_per_s": 0.8, "Vzz_1e21_V_per_m2": 7.58, "asymmetry": 0, "Vzz_axis": "along c"}}}, "ground_state": {"method": "r²SCAN", "program": "dft", "energy_above_hull_meV_per_atom": 6, "magnetic_order": "none"}, "notes_on_the_results": {"notes": ["The parameters are for atoms at rest. Velocities are for the γ ray of 77.3 keV. The splitting has the sign of eQVzz, for the ground level's tabulated quadrupole moment Q of +547 mb (Stone, IAEA, INDC(NDS)-0833, 2021).", "At Au the isomer shift comes out as +2.82 mm/s.", "By Löwdin's projections in the DFT code, Au's d orbitals hold 9.58 electrons, and dxy + dx²−y² − (dxz + dyz)/2 − dz² is 0.00, with z along the axis of Vzz. These counts move charge from anions to cations, so they compare only between sites with like neighbours, and to about 0.03 electron. A positive imbalance makes Vzz more positive, but uneven p orbitals, which aren't counted, often outweigh it.", "The isomer shift is against a source in Pt, from the density at the nucleus by a straight line that is fitted to the measured shifts of 12 sites. It misses those by nearly a fifth of their range, so the shift isn't given as a value."]}, "run_times": {"this_property": ["r²SCAN single point with electric field gradients (10 atoms, 1,960 k-points): 2.8 min on 4 vCPUs (Intel Xeon).", "r²SCAN single point with electric field gradients on a coarser k-mesh as a check (10 atoms, 968 k-points): 48 s on 4 vCPUs (Intel Xeon).", "r²SCAN single point (10 atoms, 432 k-points): 46 s on 4 vCPUs (AMD EPYC).", "Together these used 18 vCPU-minutes."]}}